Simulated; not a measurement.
{"formula": "CaAu2Sb2", "space_group": "P2_1/m", "property": "Mössbauer parameters", "of": {"nucleus": "121Sb"}, "method": {"name": "r²SCAN+rVV10", "program": "dft", "known_error": "In our tests its isomer shifts missed 16 measured ones by 0.5 mm/s on average, and its quadrupole couplings missed 83 measured ones of various elements, three of them Sb's, by 10% in the median."}, "notes": ["The parameters are for atoms at rest. Velocities are for the γ ray of 37.13 keV. The coupling is eQVzz, for the ground level's tabulated quadrupole moment Q of −543 mb (Stone, IAEA, INDC(NDS)-0833, 2021). A site's number counts its element's sites in the structure's order.", "The isomer shift is against InSb, from the density at the nucleus by a straight line that is fitted to the measured shifts of 16 sites. In our tests that line put InSb itself at +0.47 mm/s, and not at zero. How well it ranks similar crystals hasn't been tested.", "Spin–orbit coupling is left out, which can move the gradients at and beside Au and Sb. In our tests it moved some heavy elements' by next to nothing, and Bi's in Bi₂Se₃ by over half."], "values": {"sites": {"Sb1": {"isomer_shift_mm_per_s": 0.71, "quadrupole_coupling_mm_per_s": 3.23, "Vzz_1e21_V_per_m2": -7.37, "asymmetry": 0.67, "Vzz_axis": "at 54° to its shortest bond (to Au)"}, "Sb2": {"isomer_shift_mm_per_s": -1.71, "quadrupole_coupling_mm_per_s": 9.67, "Vzz_1e21_V_per_m2": -22.1, "asymmetry": 0.37, "Vzz_axis": "at 17° to its shortest bond (to Au)"}}, "mean_isomer_shift_mm_per_s": -0.5}, "structure": {"cell": {"a": 4.708, "b": 4.577, "c": 11.552, "beta": 92.3}, "sites": [["Ca", "2e", 0.2367, 0.25, 0.2661], ["Au", "2e", 0.443, 0.25, 0.8417], ["Au", "2e", 0.654, 0.25, 0.4692], ["Sb", "2e", 0.181, 0.25, 0.6344], ["Sb", "2e", 0.8, 0.25, 0.0251]], "relaxed_in": "r²SCAN+rVV10", "starting_structure": "a calculated one from the Alexandria database"}, "ground_state": {"method": "r²SCAN+rVV10", "program": "dft", "energy_above_hull_meV_per_atom": 62, "magnetic_order": "none"}, "notes_on_the_results": {"notes": ["By Löwdin's projections, Sb1's valence shell holds 1.68 s and 3.91 p electrons, of which the p orbital along the axis of Vzz holds 1.37 electrons, and the two across it 1.27 each on average; Sb2's valence shell holds 1.78 s and 3.51 p electrons, of which the p orbital along the axis of Vzz holds 1.34 electrons, and the two across it 1.09 each on average. These counts move charge from anions to cations, so they compare only between sites with like neighbours, and to about 0.03 electron. In our tests such counts followed large changes of a gradient, but not always those of about 10%. In a few test crystals an s electron was worth about −19 mm/s of shift, and a p electron +1."]}, "run_times": {"this_property": ["r²SCAN+rVV10 single point with electric field gradients, 2 runs (10 atoms): 23 s (756 k-points) and 37 s (1,620 k-points) on 16 vCPUs (AMD EPYC).", "r²SCAN+rVV10 single point (10 atoms, 384 k-points): 20 s on 16 vCPUs (AMD EPYC).", "Together these used 21 vCPU-minutes."]}}